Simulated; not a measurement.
{"formula": "Mg30ZnNiO32", "space_group": "P4/mmm", "property": "effective masses", "method": {"name": "r²SCAN+U without spin–orbit coupling or phonons, as the bare bands' conductivity masses, averaged over each edge's carriers at 300 K", "program": "The DFT code and BoltzTraP2 26.3.1"}, "notes": ["A carrier's mass is the harmonic mean over directions.", "The distance to the next band is the least at one k-point, among the states within 0.1 eV of the edge.", "A density-of-states mass is that of one band with both spins which would hold as many carriers.", "The moments are held in their order, which a real crystal may have lost at 300 K. Another order, even of nearly the same energy, can halve or double a heavy mass.", "Values are capped at 50 mₑ. A heavier mass is only rough, and the interpolation's noise can make it far too light.", "The calculated cell is nearly 32 copies of a smaller one. That folds the bands, so the next band can be the same one, brought from another wavevector.", "These masses can depend strongly on the U, and with the same U two codes differed by a quarter in one of our tests. Real carriers in such a crystal may hop as small polarons, which are left out.", "The remaining notes are on the crystal's structure and ground state.", "In our tests on oxides of divalent Mn or Ni, the gap in r²SCAN with a U was mostly too narrow, by up to 1.8 eV.", "r²SCAN+U can choose the wrong magnetic order, or give one to a crystal that really has none."], "caution": "Some of these results are doubtful; see the notes after them.", "values": {"electron_mass_mₑ": "over 50", "electron_masses_by_direction_mₑ": {"in the ab plane": "over 50", "along c": "over 50"}, "electron_density_of_states_mass_mₑ": 17, "effective_density_of_conduction_states_at_300_K_per_cm3": 1.7e+21, "distance_to_the_next_conduction_band_of_its_spin_eV": 0.0, "distance_to_the_conduction_bottom_of_the_other_spin_eV": 0.64, "hole_mass_mₑ": 3.7, "hole_masses_by_direction_mₑ": {"in the ab plane": 2.5, "along c": 47}, "hole_density_of_states_mass_mₑ": 3.1, "effective_density_of_valence_states_at_300_K_per_cm3": 1.4e+20, "distance_to_the_next_valence_band_of_its_spin_eV": 0.0, "distance_to_the_valence_top_of_the_other_spin_eV": 0.29}, "structure": {"cell": {"a": 8.411, "c": 8.411}, "sites": [["Mg", "1a", 0, 0, 0], ["Mg", "1c", 0.5, 0.5, 0], ["Mg", "2e", 0, 0.5, 0.5], ["Mg", "2f", 0, 0.5, 0], ["Mg", "4j", 0.2501, 0.2501, 0], ["Mg", "4k", 0.2505, 0.2505, 0.5], ["Mg", "8s", 0.25, 0, 0.2502], ["Mg", "8t", 0.2505, 0.5, 0.2506], ["Zn", "1b", 0, 0, 0.5], ["Ni", "1d", 0.5, 0.5, 0.5], ["O", "2g", 0, 0, 0.2472], ["O", "2h", 0.5, 0.5, 0.2488], ["O", "4i", 0, 0.5, 0.25], ["O", "4l", 0.2502, 0, 0], ["O", "4m", 0.253, 0, 0.5], ["O", "4n", 0.2502, 0.5, 0], ["O", "4o", 0.249, 0.5, 0.5], ["O", "8r", 0.25, 0.25, 0.2504]], "relaxed_in": "r²SCAN+U (U = 2.4 eV on Ni)", "starting_structure": "a calculated one from the Materials Project"}, "ground_state": {"method": "r²SCAN+U", "program": "dft", "energy_above_hull_meV_per_atom": 4, "magnetic_order": "ferromagnetic", "kind_of_order_is_decided_in_this_method": false}, "notes_on_the_results": {"notes": ["Electrons: 66 mₑ in the ab plane and 68 along c, with a harmonic mean of 67. Their density-of-states mass, that of one band with both spins which would hold as many carriers as all their valleys do, is 16.9 mₑ. At the edge's own wavevector, the next band of its spin lies 0.05 eV higher. Among the states within 0.1 eV of the edge, that vertical distance falls to zero. The other spin's edge lies about 0.64 eV higher.", "The remaining notes are on the crystal's structure and ground state.", "The magnetic order is undecided, since the lowest states are too close to rank with confidence. The spins lie 8.4 Å or more apart and hardly couple, so they would be paramagnetic at all but the lowest temperatures.", "The gap depends on the order: in r²SCAN+U and on the same k-points, another state, with opposed spins and no net moment, has a gap that is 0.07 eV wider."], "on_the_method": {"known_error": "We have no test on magnets or on bands as narrow as its electrons' and holes', whose masses depend strongly on the functional and the U, and whose real carriers often hop as small polarons."}}, "run_times": {"this_property": ["r²SCAN+U single point with band energies, 6 runs (64 atoms, 96 k-points, spin-polarised): from 41 s (bands at 18 k-points) to 3.9 min (bands at 160 k-points) on 16 vCPUs (AMD EPYC), summing to 17 min.", "BoltzTraP2, band interpolation and Boltzmann transport (64 atoms, 13 bands, 121 irreducible k-points): 4 s on 4 vCPUs (AMD EPYC).", "Together these used 4.4 vCPU-hours."]}}